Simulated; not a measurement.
{"formula": "KUCl4", "space_group": "C2/c", "property": "orbital make-up of the electronic states", "method": {"name": "r²SCAN+U (U = 1 eV on uranium), with Löwdin's projections of the states", "program": "dft", "known_error": "We haven't tested it with a U on an f shell, and without a U another choice of orbitals often changes a share by 10 to 60% of itself, and typically moves a centre by 0.1 eV, or by 0.3 for an early metal's d and 0.7 for a metal's p."}, "notes": ["The DFT code projects the states on free atoms' orbitals, made orthogonal by Löwdin's method, and our own script averages over energy, so counts and shares are approximate.", "A shell's centre is the mean energy of the middle 80% of its filled states, over all its element's atoms, and its marks are the means around their 10% and 90% points. Its count includes its share of the bonds, so a formally empty shell has one too.", "Energies are from the valence-band top, and states are counted down to −12 eV, or −17 for K 3p, U 6d and Cl 3p. A shell may have gaps between its marks, so its centre is a mean and needn't be a level. Weight in a distant band can pull a mark far out, and the centre too.", "The U lowers the filled states of the shell that it acts on and raises the empty ones, so these figures depend on its size.", "In reality the 5f states of U are much changed by spin–orbit coupling and by correlation, which are left out, so their figures are only a rough guide.", "The shares of the highest filled and the lowest empty state are means over any states that are degenerate with them. Those within 0.3 eV can differ, since a flatter band nearby can outweigh that state.", "The rest of the states lies in shells that aren't named, such as most elements' outer s, or in no orbital, as between the atoms. Most metals' empty p shells aren't projected on, so their neighbours' counts and shares take in part of that weight.", "The d shell of U is wide enough to take in part of the neighbours' states, so its weight in the filled states can be too high.", "The remaining notes are on the crystal's structure and ground state.", "The ground state's moments on uranium are the spins alone, without the orbital moments that spin–orbit coupling brings. The real moments on uranium, and their order, may be quite different, or they may vanish.", "The ground state's two gaps alone don't show whether spin–orbit coupling has inverted the bands.", "In our tests on UO₂, CeO₂ and CeF₃, the gap in r²SCAN+U was about 1 to 3 eV too narrow (against the measured gaps in Chen and Kaltsoyannis, J. Phys. Chem. C 126, 11426, 2022; Lukens et al., Chemical Science, 2023; and Itoh et al., Journal of Luminescence, 2009).", "r²SCAN+U can choose the wrong magnetic order, or give one to a crystal that really has none."], "caution": "The crystal's structure or ground state is in some doubt; see the notes after the results.", "structure": {"cell": {"a": 9.316, "b": 13.415, "c": 6.865, "beta": 123.1}, "sites": [["K", "4e", 0, 0.1399, 0.25], ["U", "4e", 0, 0.5049, 0.25], ["Cl", "8f", 0.0941, 0.3367, 0.5606], ["Cl", "8f", 0.2186, 0.054, 0.7852]], "relaxed_in": "r²SCAN+U (U = 1 eV on uranium)", "starting_structure": "a calculated one from the Alexandria database"}, "values": {"filled_shells": {"K 3p": {"electrons_per_atom": 6.0, "centre_eV": -13.56, "lower_mark_eV": -13.6, "upper_mark_eV": -13.5}, "U 6d": {"electrons_per_atom": 1.9, "centre_eV": null, "lower_mark_eV": null, "upper_mark_eV": -1.4}, "U 5f": {"electrons_per_atom": 3.0, "centre_eV": -0.61, "lower_mark_eV": -3.0, "upper_mark_eV": -0.3}, "Cl 3p": {"electrons_per_atom": 5.4, "centre_eV": -3.64, "lower_mark_eV": -4.8, "upper_mark_eV": -2.6}}, "shares_within_0.3_eV_of_the_valence_band_top_percent": {"U 5f": 72, "U 6d": 15, "Cl 3p": 12, "the rest": 1}, "shares_within_0.3_eV_of_the_conduction_band_bottom_percent": {"U 5f": 74, "U 6d": 15, "Cl 3p": 10, "the rest": 1}, "shares_of_the_highest_filled_state_percent": {"U 6d": 76, "Cl 3p": 18, "U 5f": 3, "the rest": 3}, "shares_of_the_lowest_empty_state_percent": {"U 5f": 91, "Cl 3p": 8}, "other_spins_edge_below_the_valence_band_top_eV": 2.27, "other_spins_edge_above_the_conduction_band_bottom_eV": 1.12, "top_and_bottom_have_opposite_spins": false}, "ground_state": {"method": "r²SCAN+U", "program": "dft", "energy_above_hull_meV_per_atom": 93, "magnetic_order": "ferromagnetic", "kind_of_order_is_decided_in_this_method": false}, "notes_on_the_results": {"notes": ["Part of U 6d lies far down, among the s bands, which pull its lower mark down to −15.7 eV, and can pull its centre too, which comes out at −5.75 eV, so neither is given as a value.", "The highest energy at which K 3p holds most of the states is −13.50 eV, and the next band begins 7.80 eV above that.", "The remaining notes are on the crystal's structure and ground state.", "The crystal lies 93 meV per atom above another structure of this formula, one from our own calculations in space group Pnma.", "The magnetic order is undecided, since the lowest states are too close to rank with confidence.", "The electrons with a U may settle in several states, and this is the lowest that a search found in this cell."]}, "run_times": {"this_property": ["r²SCAN+U single point with density of states (12 atoms, 5×5×5 k-mesh, 10×10×10 k-mesh for the density of states, spin-polarised): 2.9 min on 16 vCPUs (Intel Xeon)."]}}